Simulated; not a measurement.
{"formula": "Ru3(CO)6Cl6·8H2O", "space_group": "P-1", "property": "electric field gradients and quadrupole couplings", "method": {"name": "r²SCAN+rVV10", "program": "dft", "known_error": "In our tests on 74 crystals, 83 quadrupole couplings of various elements lay typically 10% from the measured ones, and within 25% four times in five, though small ones can be far off."}, "notes": ["The gradients are for atoms at rest. Vzz is the tensor's principal value of largest size. A coupling is the size of eQVzz/h, for the isotope's tabulated quadrupole moment Q (Stone, IAEA, INDC(NDS)-0833, 2021). A site's number counts its element's sites in the structure's order.", "Our tests had no ²H. Where water or a CH₃, NH₃ or NH₄ group turns, a measured coupling is an average, and can be far smaller."], "caution": "The crystal's structure or ground state is in some doubt; see the notes after the results.", "structure": {"cell": {"a": 6.123, "b": 6.997, "c": 14.688, "alpha": 89.56, "beta": 99.67, "gamma": 116.13}, "sites": [["Ru", "1a", 0, 0, 0], ["Ru", "2i", 0.2504, 0.3793, 0.6727], ["H", "2i", 0.057, 0.031, 0.1812], ["H", "2i", 0.0946, 0.499, 0.1227], ["H", "2i", 0.2772, 0.3492, 0.9236], ["H", "2i", 0.2295, 0.7467, 0.0172], ["H", "2i", 0.2923, 0.4041, 0.0274], ["H", "2i", 0.3298, 0.8946, 0.9351], ["H", "2i", 0.322, 0.164, 0.1608], ["H", "2i", 0.3727, 0.6594, 0.1471], ["C", "2i", 0.097, 0.7888, 0.3406], ["C", "2i", 0.2153, 0.5955, 0.6046], ["C", "2i", 0.2655, 0.24, 0.5669], ["O", "2i", 0.1703, 0.0326, 0.1413], ["O", "2i", 0.1915, 0.7235, 0.5617], ["O", "2i", 0.2405, 0.5766, 0.0952], ["O", "2i", 0.1933, 0.8319, 0.9678], ["O", "2i", 0.2938, 0.2962, 0.9849], ["O", "2i", 0.3032, 0.8978, 0.3509], ["O", "2i", 0.2825, 0.1592, 0.5034], ["Cl", "2i", 0.2721, 0.567, 0.8155], ["Cl", "2i", 0.2959, 0.1019, 0.766], ["Cl", "2i", 0.3039, 0.4199, 0.3078]], "relaxed_in": "r²SCAN+rVV10", "starting_structure": "a measured one from the Crystallography Open Database"}, "values": {"sites": {"Ru1": {"Vzz_1e21_V_per_m2": 2.31, "asymmetry": 0.7, "isotope": "101Ru", "quadrupole_coupling_size_MHz": 25.6, "highest_NQR_line_MHz": 7.13}, "Ru2": {"Vzz_1e21_V_per_m2": -3.11, "asymmetry": 0.79, "isotope": "101Ru", "quadrupole_coupling_size_MHz": 34.6, "highest_NQR_line_MHz": 9.47}, "H1": {"Vzz_1e21_V_per_m2": 3.64, "asymmetry": 0.1, "isotope": "2H", "quadrupole_coupling_size_MHz": 0.252, "highest_NQR_line_MHz": 0.195}, "H2": {"Vzz_1e21_V_per_m2": 3.89, "asymmetry": 0.1, "isotope": "2H", "quadrupole_coupling_size_MHz": 0.269, "highest_NQR_line_MHz": 0.209}, "H3": {"Vzz_1e21_V_per_m2": 3.63, "asymmetry": 0.09, "isotope": "2H", "quadrupole_coupling_size_MHz": 0.251, "highest_NQR_line_MHz": 0.194}, "H4": {"Vzz_1e21_V_per_m2": 2.89, "asymmetry": 0.15, "isotope": "2H", "quadrupole_coupling_size_MHz": 0.2, "highest_NQR_line_MHz": 0.157}, "H5": {"Vzz_1e21_V_per_m2": 3.08, "asymmetry": 0.12, "isotope": "2H", "quadrupole_coupling_size_MHz": 0.213, "highest_NQR_line_MHz": 0.166}, "H6": {"Vzz_1e21_V_per_m2": 4.28, "asymmetry": 0.1, "isotope": "2H", "quadrupole_coupling_size_MHz": 0.296, "highest_NQR_line_MHz": 0.23}, "H7": {"Vzz_1e21_V_per_m2": 3.75, "asymmetry": 0.11, "isotope": "2H", "quadrupole_coupling_size_MHz": 0.259, "highest_NQR_line_MHz": 0.201}, "H8": {"Vzz_1e21_V_per_m2": 3.61, "asymmetry": 0.12, "isotope": "2H", "quadrupole_coupling_size_MHz": 0.25, "highest_NQR_line_MHz": 0.194}, "C1": {"Vzz_1e21_V_per_m2": -6.66, "asymmetry": 0.03}, "C2": {"Vzz_1e21_V_per_m2": -6.6, "asymmetry": 0.01}, "C3": {"Vzz_1e21_V_per_m2": -6.59, "asymmetry": 0.02}, "O1": {"Vzz_1e21_V_per_m2": -13.8, "asymmetry": 0.65, "isotope": "17O", "quadrupole_coupling_size_MHz": 8.56, "highest_NQR_line_MHz": 2.4}, "O2": {"Vzz_1e21_V_per_m2": -1.58, "asymmetry": 0.23, "isotope": "17O", "quadrupole_coupling_size_MHz": 0.979, "highest_NQR_line_MHz": 0.291}, "O3": {"Vzz_1e21_V_per_m2": -13.3, "asymmetry": 0.8, "isotope": "17O", "quadrupole_coupling_size_MHz": 8.26, "highest_NQR_line_MHz": 2.26}, "O4": {"Vzz_1e21_V_per_m2": -15.0, "asymmetry": 0.66, "isotope": "17O", "quadrupole_coupling_size_MHz": 9.31, "highest_NQR_line_MHz": 2.61}, "O5": {"Vzz_1e21_V_per_m2": -12.5, "asymmetry": 0.69, "isotope": "17O", "quadrupole_coupling_size_MHz": 7.73, "highest_NQR_line_MHz": 2.15}, "O6": {"Vzz_1e21_V_per_m2": -2.29, "asymmetry": 0.29, "isotope": "17O", "quadrupole_coupling_size_MHz": 1.41, "highest_NQR_line_MHz": 0.418}, "O7": {"Vzz_1e21_V_per_m2": -1.9, "asymmetry": 0.09, "isotope": "17O", "quadrupole_coupling_size_MHz": 1.17, "highest_NQR_line_MHz": 0.352}, "Cl1": {"Vzz_1e21_V_per_m2": 14.5, "asymmetry": 0.21, "Vzz_axis": "towards a neighbouring Ru", "isotope": "35Cl", "quadrupole_coupling_size_MHz": 28.6, "highest_NQR_line_MHz": 14.4}, "Cl2": {"Vzz_1e21_V_per_m2": 15.2, "asymmetry": 0.22, "Vzz_axis": "at 84° to the line to its nearest atom, an H", "isotope": "35Cl", "quadrupole_coupling_size_MHz": 30.0, "highest_NQR_line_MHz": 15.1}, "Cl3": {"Vzz_1e21_V_per_m2": 18.4, "asymmetry": 0.08, "Vzz_axis": "towards a neighbouring Ru", "isotope": "35Cl", "quadrupole_coupling_size_MHz": 36.4, "highest_NQR_line_MHz": 18.2}}}, "ground_state": {"method": "r²SCAN+rVV10", "program": "dft", "energy_above_hull_meV_per_atom": 42, "magnetic_order": "none"}, "notes_on_the_results": {"notes": ["By Löwdin's projections, Cl1's p orbital along the axis of Vzz holds 1.68 electrons, and the two across it 1.92 each on average; Cl2's p orbital along the axis of Vzz holds 1.69 electrons, and the two across it 1.91 each on average; Cl3's p orbital along the axis of Vzz holds 1.64 electrons, and the two across it 1.95 each on average. These counts move charge from anions to cations, so they compare only between sites with like neighbours, and to about 0.03 electron. In our tests such counts followed large changes of a gradient, but not always those of about 10%.", "The remaining notes are on the crystal's structure and ground state.", "Its volume ends 6% smaller than in the measured structure from which it began. The calculation leaves out thermal and zero-point expansion.", "In our tests on crystals of molecules, so narrow a gap in r²SCAN+rVV10 was typically 25 to 40% narrower than HSE06's."]}, "run_times": {"this_property": ["r²SCAN+rVV10 single point with electric field gradients (45 atoms, 72 k-points): 26 s on 16 vCPUs (Intel Xeon).", "r²SCAN+rVV10 single point (45 atoms, 72 k-points): 42 s on 16 vCPUs (Intel Xeon).", "Together these used 18 vCPU-minutes."]}}